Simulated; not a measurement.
{"formula": "Ra2UAmO6", "space_group": "C2/m", "property": "altermagnetism and spin splitting", "method": {"name": "r²SCAN+U (U = 1 eV on uranium)", "program": "dft", "known_error": "Its classing of a given order agreed with a second analysis for all 137 antiferromagnets in our tests, so it is as sure as the calculated order and structure."}, "notes": ["These values belong to the calculated collinear order, which may well not be the real one, and another order would have others.", "The values leave out spin–orbit coupling.", "The remaining notes are on the crystal's structure and ground state.", "Nearly all the compounds of Am and Ra from which the hull is built are copies of like elements' compounds, so a missing competing phase is likelier than usual.", "A partly filled 5f shell has several states in r²SCAN, and a calculation can end in one that is up to 0.1 eV per atom above the lowest, with another gap and another ranking of the magnetic orders. In our tests against measurement, r²SCAN bound trivalent americium too weakly, by about 0.8 eV for each Am atom, and tetravalent by 0.4. So it can make americium divalent where it really isn't.", "r²SCAN puts the filled 5f levels of americium too high and the empty ones too low, so the real gap may be much wider than r²SCAN's, as it was by 1.5 to 2 eV in our tests of three dioxides.", "The ground state's two gaps alone don't show whether spin–orbit coupling has inverted the bands.", "With spin–orbit coupling a gap in r²SCAN+U is usually too narrow, unless the bands are inverted, so it needn't be nearer the real one than the gap without.", "r²SCAN+U can choose the wrong magnetic order, or give one to a crystal that really has none."], "caution": "The crystal's structure or ground state is in some doubt; see the notes after the results.", "structure": {"cell": {"a": 10.928, "b": 6.266, "c": 6.341, "beta": 125.29}, "sites": [["Ra", "4i", 0.2509, 0, 0.7553], ["U", "2a", 0, 0, 0], ["Am", "2d", 0, 0.5, 0.5], ["O", "4i", 0.2372, 0, 0.298], ["O", "8j", 0.0333, 0.2437, 0.7935]], "relaxed_in": "r²SCAN+U (U = 1 eV on uranium)", "starting_structure": "a guess, made by putting other elements into another crystal's structure, with its cell estimated from like compounds, by learned potentials and a fit to DFT's volumes"}, "values": {"is_altermagnet": false, "largest_spin_moment_within_a_sphere_μB": 5.31, "best_other_order_less_best_altermagnet_meV_per_magnetic_atom": -9.7}, "ground_state": {"method": "r²SCAN+U", "program": "dft", "energy_above_hull_meV_per_atom": 0, "magnetic_order": "antiferromagnetic", "kind_of_order_is_decided_in_this_method": false}, "notes_on_the_results": {"notes": ["In the calculated order, spins are opposed in 1/3 of the Am–U pairs at 4.46 Å and in all of the Am–Am pairs at 6.27 Å. The real crystal's pattern can be another.", "It isn't an altermagnet, since a translation takes one spin's atoms to the other's, which makes the two spins' bands the same at every k-point. Of the orders that were searched, the best altermagnet lies 9.7 meV per U or Am atom higher. That compares the best order of each sort on the structure and k-points of the search's rougher runs, and so leaves out what each gains by relaxing.", "The remaining notes are on the crystal's structure and ground state.", "The crystal's relaxation began in space group P2_1/c with 20 atoms in the primitive cell, and ended within 0.03 Å of the higher symmetry of space group C2/m.", "The moments on uranium and americium are the spins alone, without the orbital moment, which opposes the spin and is usually as large or larger. The real moments on uranium and americium, and their order, may be quite different, or they may vanish.", "The magnetic order is undecided, since the lowest states are too close to rank with confidence.", "In its magnetic order, a distortion strains the crystal by up to 0.6% and shifts atoms by up to 0.04 Å, which is averaged out in the structure that is given."]}}